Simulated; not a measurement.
{"formula": "Sn2GeF8", "space_group": "C2/m", "property": "relaxed structure and formation energy", "method": {"name": "r²SCAN+rVV10", "program": "dft", "known_error": "On layered crystals in our tests, it missed measured formation enthalpies by 0.08 eV per atom and volumes by 1.9% on average; but in 131 F-rich crystals, r²SCAN+rVV10, mostly without a U, made every volume smaller than the measured one, by 6% on average. Its competing phases and elements may have used any of our builds. Put on one zero, their energies agreed within 0.13 meV per atom in nine of ten, but about one magnetic run in fifty ended in another state."}, "notes": ["The values with spin–orbit coupling rest on a further run, with no atom moved. All the others leave it out.", "The hull is built from a list of measured and predicted phases of these elements, in the same method. Most of those were relaxed by a learned potential and then loosely by DFT, which in a few left the potential's cell as it was.", "A label such as F1 counts that element's sites, in the structure's order.", "The formation energy is relative to grey Sn, diamond Ge and F₂ molecules.", "Our list of phases has no other structure of this formula, so none was compared.", "The gap of a halide in r²SCAN+rVV10 is typically 25 to 35% too narrow, by our tests."], "caution": "Some of these results are doubtful; see the notes after them.", "structure": {"cell": {"a": 9.406, "b": 7.13, "c": 5.32, "beta": 105.67}, "sites": [["Sn", "4i", 0.355, 0, 0.7097], ["Ge", "2a", 0, 0, 0], ["F", "4i", 0.1148, 0, 0.7795], ["F", "4i", 0.3999, 0, 0.1167], ["F", "8j", 0.1152, 0.1785, 0.1966]], "relaxed_in": "r²SCAN+rVV10", "before_relaxation": {"source": "a calculated one from the Alexandria database", "space_group": "C2/m", "cell": {"a": 10.156, "b": 7.361, "c": 5.145, "beta": 107.86}, "sites": [["Sn", "4i", 0.3475, 0, 0.7116], ["Ge", "2a", 0, 0, 0], ["F", "4i", 0.1181, 0, 0.7975], ["F", "4i", 0.4176, 0, 0.1564], ["F", "8j", 0.1073, 0.177, 0.2235]]}}, "values": {"formation_energy_eV_per_atom": -2.56, "energy_above_hull_meV_per_atom": 24, "cohesive_energy_eV_per_atom": 4.2, "band_gap_eV": 4.14, "gap_is_direct": false, "least_direct_gap_eV": 4.25, "density_g_per_cm3": 4.47, "volume_Å3_per_atom": 15.61, "magnetic_order": "none", "formation_energy_with_spin_orbit_eV_per_atom": -2.553, "band_gap_with_spin_orbit_eV": 4.13, "least_direct_gap_with_spin_orbit_eV": 4.23, "dimensions_of_bonding": 2, "is_polar": false, "nearest_neighbours_Å": {"Ge–F": 1.8, "Sn–F": 2.09}, "neighbours": {"Sn": "5 F at 2.09 to 2.39 Å", "Ge": "6 F (2 at 1.80 and 4 at 1.81 Å) [GeF₆ octahedron]", "F1": "1 Ge at 1.80 Å and 1 Sn at 2.39 Å (Ge–F–Sn 150°)", "F2": "2 Sn at 2.09 and 2.24 Å (109° apart)", "F3": "1 Ge at 1.81 Å and 1 Sn at 2.35 Å (Ge–F–Sn 146°)"}, "shortest_distances_of_other_pairs_Å": {"Sn–Sn": 3.53, "Sn–Ge": 3.98}, "lowest_mixture_of_other_formulas": [{"formula": "SnGeF6", "space_group": "C2/c", "share_of_atoms": 0.582, "formation_energy_eV_per_atom": -2.628, "structure_is_from": "Alexandria"}, {"formula": "Sn6GeF16", "space_group": "C2/c", "share_of_atoms": 0.418, "formation_energy_eV_per_atom": -2.522, "structure_is_by_analogy": true}], "energy_above_that_mixture_meV_per_atom": 24}, "notes_on_the_results": {"notes": ["A learned potential took the relaxation's first steps, and DFT finished it. Its relaxation looked for no distortion of lower symmetry, except any that an order of spins or orbitals brings. A separate calculation of its harmonic phonons, in the same method, gave an imaginary mode. That may mean that the crystal would distort at 0 K. These values are for the structure as given.", "Through its 5 F, Sn shares an edge with 1 Sn, and corners with 3 Ge. Through its 6 F, Ge shares corners with 6 Sn.", "The strongest bonds, judged by their lengths, form layers, and the shortest contact between those is F–F at 3.17 Å.", "No moments survive from a start with parallel spins.", "The band gap is indirect, from a point near k = (0.28, 0.43, −0.29) to a point near k = (0, 0.58, 0). The least direct gap lies at a point near k = (0.02, 0.53, −0.01). Here k is in the reciprocal axes of the conventional cell."]}, "run_times": {"relaxation_and_ground_state": ["The learned potential PET-MAD, first guess at the structure, which DFT may not use (11 atoms): 13 s on 4 vCPUs (AMD EPYC).", "r²SCAN+rVV10 single point, 2 runs (11 atoms): 4 s (45 k-points) and 13 s (60 k-points, spin-polarised) on 4 vCPUs (AMD EPYC).", "r²SCAN+rVV10 relaxation, 2 runs (11 atoms): 8 s (245 k-points, 2 steps) and 11 s (60 k-points, 10 steps) on 16 vCPUs (AMD EPYC).", "r²SCAN+rVV10 single point with band energies (11 atoms, 60 k-points, bands at 119 k-points): 7 s on 16 vCPUs (AMD EPYC).", "r²SCAN+rVV10 single point with band energies, 2 runs (11 atoms, 60 k-points): 8 s (bands at 38 k-points) and 11 s (bands at 53 k-points) on 4 vCPUs (AMD EPYC).", "r²SCAN+rVV10+SOC single point with band energies (11 atoms, 45 k-points, bands at 14 k-points): 7 s on 16 vCPUs (AMD EPYC).", "Together these used 12 vCPU-minutes."]}}